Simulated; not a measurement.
{"formula": "BeTe", "space_group": "F-43m", "property": "point defect", "of": {"defect": "Al on Be's site"}, "method": {"name": "r²SCAN supercell at one k-point, searched from several starting structures in PBEsol, corrected for its size, and set against HSE06's band edges", "program": "VASP 6.6.1, with our DFT code for the band edges and the permittivity, and pydefect 0.10.1 for the correction", "known_error": "Twenty donors' levels were 0.15 eV from measured ones on average, but the seven deeper than 0.1 eV were 0.4 off and the worst 1.4; formation energies were 0.5 eV off for Schottky and Frenkel pairs, nearly all in halides, and a like calculation of neutral oxygen vacancies was 0.8 eV off."}, "notes": ["Charges from +1 to −1 were calculated, in a supercell of 54 atoms whose images lie 12.0 Å apart. There, at one mean-value k-point, away from Γ, VASP relaxed ten defect structures with PBEsol, and then, with r²SCAN, the best at each charge that the defect held. A relaxation stops, often at its first step in the second functional, once it is predicted to gain under 4 meV more in the first or 8 meV in the second, and that gain is counted. One that runs out of steps may have up to 50 meV left. The size correction (after Kumagai and Oba) uses a static permittivity of 8.2.", "The remaining notes are on the crystal's structure and ground state.", "The gap in r²SCAN is typically 20 to 30% too narrow, by our tests.", "With spin–orbit coupling a gap in r²SCAN is usually too narrow, so it needn't be nearer the real one than the gap without."], "caution": "Some of these results are doubtful; see the notes after them.", "values": {"host_band_gap_eV": 2.7, "stable_charges": null, "transition_levels": [{"charges": "+1/0", "above_valence_band_eV": null, "below_conduction_band_eV": null}, {"charges": "0/-1", "above_valence_band_eV": null, "below_conduction_band_eV": null}], "formation_energy_with_fermi_level_at_valence_band_top_eV": {"+1": -0.67, "0": null, "-1": 4.38}, "formation_energy_with_fermi_level_in_mid_gap_eV": 0.67, "growth_for_these_energies": {"favours_the_defect": "most", "chemical_potentials_from_elements_at_0_K_eV": {"Al": -0.01, "Be": 0.0}, "in_equilibrium_with": ["solid AlTe (structure by analogy)"]}, "unpaired_electrons": {"+1": 0, "0": 1, "-1": 0}}, "structure": {"cell": {"a": 5.658}, "sites": [["Be", "4a", 0, 0, 0], ["Te", "4c", 0.25, 0.25, 0.25]], "relaxed_in": "r²SCAN", "starting_structure": "a calculated one from the Materials Project"}, "ground_state": {"method": "r²SCAN", "program": "our DFT code", "energy_above_hull_meV_per_atom": 0, "magnetic_order": "none"}, "notes_on_the_results": {"notes": ["Aligned by the mean electrostatic potential, HSE06's valence-band top lies 0.29 eV below r²SCAN's, and its conduction-band bottom 0.04 eV above r²SCAN's, whose gap is 2.37 eV with the supercell's settings. These values leave out spin–orbit coupling, which narrows the ground state's gap by 0.29 eV. Unless it is said below, a deep level stays put while those edges move, so its depth changes by that edge's shift.", "The charges' crossing (+1/−1) lies 2.53 eV above the valence-band top.", "At a charge of +1, it has 4 Te at 2.59 Å, where Be had 4 Te at 2.45 Å. At a charge of −1, it has 3 Be at 2.68 to 2.72 Å and 6 Te at 2.70 to 3.26 Å, where Be had 4 Te at 2.45 Å, and lies 1.8 Å off the site. At a charge of 0 the defect has the localised electron. 25% of its orbital is on one Al, with 37% in all on three Te nearby. The Al's 4 bonds to Te, of 2.59 Å, lengthen by between 0.02 and 0.09 Å. The Al moves 0.21 Å relative to those neighbours.", "The following capture's numbers are only for information, and aren't settled, since the energy of one of its two charges isn't. At a charge of 0 the defect can capture a hole from the valence-band top, which frees 2.40 eV. The atoms then move, by 3.3 amu^½ Å in mass-weighted distance, and give 0.30 eV to phonons, so the emission peaks at 2.10 eV. Of that relaxation, 0.04 eV is the correction for the cell's size, mostly for the ions' polarisation beyond it. The motion and its forces are only those within the cell. By the forces that set off that motion, the phonons' mean energy is 34 meV, and so the Huang–Rhys factor is 8.9. That makes the band 0.24 eV wide at half its height in the cold, and 0.31 eV at 300 K. The two states' parabolas cross 3.7 eV up, which is the classical barrier to capture without light. Any error in HSE06's gap passes into these energies.", "At a charge of 0 the electron is loosely trapped. In our tests such ones came out up to 1.1 eV deeper than in HSE06, so that charge's energy and levels aren't settled.", "These numbers aren't settled, and are only for information. The charges that came out stable are +1, 0 and −1. With the Fermi level at the valence-band top, the formation energy came out at 1.73 eV at a charge of 0. A localised carrier's energy is from an orbital of the distorted cell without it, and moves with its band edge from r²SCAN to HSE06. Counted from the valence-band top, the runs put the level (+1/0) at 2.40 eV and the level (0/−1) at 2.65 eV.", "With the Fermi level less than 0.67 eV above the valence-band top its energy is below zero, so it would form until it had pushed the Fermi level back.", "Only the nearest neighbours are listed, so longer bonds may be left out. HSE06 often makes so wide a gap too narrow, by a few tenths of an eV or, in the widest, by over 2 eV, so levels may lie further from one edge or both than is given, and one just inside the true gap may be missed. The edges' error also passes into the formation energies of charged states, and of those with a shallow or localised carrier."]}, "run_times": {"this_property": ["Our DFT code, r²SCAN single point (2 atoms, 6×6×6 k-mesh): 3 s on 4 vCPUs (Intel Xeon).", "Our DFT code, HSE06 single point (2 atoms, 6×6×6 k-mesh): 4 s on 16 vCPUs (Intel Xeon).", "Our DFT code, r²SCAN single point with band energies (2 atoms, 7×7×7 k-mesh, bands at 4 k-points): 6 s on 4 vCPUs (Intel Xeon).", "Our DFT code, r²SCAN DFPT Γ-point phonons, permittivity and Born charges with their ground state (2 atoms, 6×6×6 k-mesh, 6×6×6 k-mesh for the density and further k-points of its own for the field's response): 9 s on 4 vCPUs (Intel Xeon).", "pydefect, finite-size charge corrections, 13 runs: 2 to 3 s each on 4 vCPUs (AMD EPYC), summing to 27 s.", "Its runs, timed or not, include those on the perfect crystal, and any on an element, but not those behind its hull of competing phases."]}}